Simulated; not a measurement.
{"formula": "RuGe", "space_group": "P2_13", "property": "relaxed structure and ground state", "method": {"name": "PBE", "program": "VASP 6.6.1", "in_general": "The crystal is relaxed with density functional theory in VASP, a plane-wave PAW code, using PBE, a GGA functional, with spin. DFT starts from a learned potential's guess (PET-MAD or PET-OMat) where that lies near the starting structure, and from the starting structure too where the guess goes far. A few collinear magnetic orders are tried wherever a moment survives, and the relaxation keeps the starting symmetry unless such an order lowers it. All this is at 0 K, for perfectly ordered crystals, without zero-point energy, spin–orbit coupling, a Hubbard U or long-range dispersion forces. VASP gives the energies, forces and stresses, and our own optimiser moves the atoms and the cell, with the stress corrected for the finite cutoff."}, "structure": {"cell": {"a": 4.893}, "sites": [["Ru", "4a", 0.3723, 0.3723, 0.3723], ["Ge", "4a", 0.6635, 0.6635, 0.6635]], "relaxed_in": "PBE", "starting_structure": "a calculated one from the Materials Project", "before_relaxation": {"space_group": "P2_13", "cell": {"a": 4.857}, "sites": [["Ru", "4a", 0.3725, 0.3725, 0.3725], ["Ge", "4a", 0.664, 0.664, 0.664]]}}, "values": {"volume_Å3_per_atom": 14.65, "density_g_per_cm3": 9.85, "formation_energy_eV_per_atom": -0.253, "band_gap_eV": 0.13, "least_direct_gap_eV": 0.23, "magnetic_order": "none"}, "notes_on_the_results": {"notes": ["Relaxed RuGe: space group P2_13, 8 atoms in the primitive cell, 14.65 Å³ per atom, 9.85 g/cm³", "Neighbours: Ru has 7 Ge (1 at 2.47, 3 at 2.50 and 3 at 2.82 Å) and 6 Ru at 3.00 Å. Ge has 7 Ru (1 at 2.47, 3 at 2.50 and 3 at 2.82 Å). The shortest Ge–Ge distance is 3.04 Å.", "Formation energy: −0.253 eV per atom, from hcp Ru (space group P6_3/mmc) and Ge (space group Fd-3m).", "Magnetism: no moments survive from a start with parallel spins.", "Band gap (PBE): 0.13 eV, indirect, from a point near k = (0.2, 0, 0) to a point near k = (0.27, 0.23, 0). The least direct gap is 0.23 eV, at a point near k = (0.27, 0.16, 0). Here k is in the reciprocal axes of the conventional cell."]}, "run_times": {"this_calculation": ["VASP, PBE single point, 3 runs (8 atoms): from 27 s (256 k-points) to 36 s (54 k-points, spin-polarised, light settings) on 16 vCPUs, summing to 95 s.", "The learned potential PET-OMat, finite-difference Hessian to precondition DFT's relaxation (8 atoms): 9 s on 4 vCPUs (AMD EPYC).", "VASP, PBE relaxation (8 atoms, 5×5×5 k-mesh, 2 steps): 40 s on 16 vCPUs (AMD EPYC).", "VASP, PBE single point with band energies (8 atoms, 250 k-points, bands at 141 k-points): 1.7 min on 16 vCPUs (AMD EPYC).", "Together these used 64 vCPU-minutes."]}}